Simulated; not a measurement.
{"formula": "RbI", "space_group": "Fm-3m", "property": "the electronic and static permittivities, Born charges and optical vibrations at Γ", "method": {"name": "the dielectric response, starting from the crystal as relaxed in revPBE+D3", "program": "our DFT code", "run_in": "revPBE+D3", "as_run": ["Our DFT code calculated the response to a field and the vibrations at Γ by perturbation theory in revPBE+D3, for the relaxed crystal."], "by_quantity": ["birefringence: revPBE+D3, of the electrons alone, at long wavelengths; in size", "refractive index: revPBE+D3, of the electrons alone, at long wavelengths"], "in_general": "Perturbation theory gives the electronic permittivity and, except in most magnets, the Born charges. Where it can't take the ground state's functional, another stands in. Harmonic vibrations give the ions' part. Against measurements, r²SCAN's electronic permittivity was typically 5% off (HSE06's 2%), at worst 31% high or 66% low, and the top frequency 3%. Across 120 crystals, r²SCAN's static permittivity was typically 4% off below 20, and 21% above. Our DFT code gives the electrons' response and force constants. A repeat uses VASP. Our own scripts take slopes where runs give only forces or Berry phases, impose symmetry and sum rules, find the modes, and apply Gonze and Lee's formulas."}, "notes": ["Our DFT code calculated the response to a field and the vibrations at Γ by perturbation theory in revPBE+D3, for the relaxed crystal."], "values": {"electronic_permittivity": 2.72, "static_permittivity": 5.1, "refractive_index": 1.649, "birefringence": 0, "lowest_optical_vibration_at_Γ_in_cm⁻¹": 74, "highest_vibration_at_Γ_without_the_longitudinal_shift_in_cm⁻¹": 74, "highest_vibration_at_Γ_with_the_longitudinal_shift_in_cm⁻¹": 102}, "structure": {"cell": {"a": 7.382}, "sites": [["Rb", "4a", 0, 0, 0], ["I", "4b", 0.5, 0.5, 0.5]], "relaxed_in": "revPBE+D3", "starting_structure": "a measured one from the Crystallography Open Database"}, "notes_on_the_results": {"notes": ["Electronic permittivity ε∞, with the ions held: 2.72. Well below the gap and above the vibrations, the mean gives a refractive index of 1.649.", "Born charges in e, as means over directions: Rb +1.17, I −1.17.", "Static permittivity, with the ions free and the cell held: 5.11. The ions' part comes from the vibration at 74 cm⁻¹, whose kinetic energy is 60% Rb and 40% I.", "Optical vibrations at Γ, without the longitudinal shift, in cm⁻¹: 74* (×3). Those marked * are infrared-active. With the field that a long polar wave brings, the highest frequency in any direction is 102 cm⁻¹."]}, "run_times": {"this_calculation": ["Our DFT code, revPBE+D3 DFPT Γ-point phonons, permittivity and Born charges with their ground state (2 atoms, 5×5×5 k-mesh, 6×6×6 k-mesh for the field's response in a reduced basis): 12 s on 4 vCPUs (Intel Xeon)."]}}